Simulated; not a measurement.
{"formula": "Ba8BiAs3I4", "space_group": "R-3m", "property": "Bader charges", "method": {"name": "r²SCAN+rVV10, with Bader's analysis of the density", "program": "our DFT code", "known_error": "In our tests on over 100 crystals, our DFT code's and VASP's mean charges of an element differed by 0.01 e in the median, and by about 0.3 e at most, in perchlorates, where our DFT code's match a calculation with all the electrons."}, "notes": ["A Bader charge is not an oxidation state: in a salt it's usually smaller, and in an alloy it also counts how the atoms share the space.", "Our own script averages the atoms' charges, and gives any maximum of the density on a bond between two like atoms of a non-metal or metalloid to those atoms.", "The values leave out spin–orbit coupling.", "The remaining notes are on the crystal's structure and ground state.", "The ground state's two gaps alone don't show whether spin–orbit coupling has inverted the bands.", "Without spin–orbit coupling, the gap in r²SCAN+rVV10 of a compound of Pb, Bi or Po can be far wider than the real one, as it is in PbTe and Bi₂Te₃.", "With spin–orbit coupling a gap in r²SCAN+rVV10 is usually too narrow, unless the bands are inverted, so it needn't be nearer the real one than the gap without."], "values": {"mean_charges_e": {"Ba": 1.35, "Bi": -1.78, "As": -1.89, "I": -0.83}, "mean_basin_volumes_Å3": {"Ba": 30.9, "Bi": 58.6, "As": 49.3, "I": 56.6}}, "structure": {"cell": {"a": 9.77, "c": 24.684}, "sites": [["Ba", "6c", 0, 0, 0.2647], ["Ba", "18h", 0.161, 0.839, 0.5966], ["Bi", "3a", 0, 0, 0], ["As", "9e", 0.5, 0, 0], ["I", "3b", 0, 0, 0.5], ["I", "9d", 0.5, 0, 0.5]], "relaxed_in": "r²SCAN+rVV10", "starting_structure": "a calculated one from the Alexandria database"}, "ground_state": {"method": "r²SCAN+rVV10", "program": "our DFT code", "energy_above_hull_meV_per_atom": 9, "magnetic_order": "none"}, "run_times": {"this_property": ["Our DFT code, r²SCAN+rVV10 single point with Bader charges (16 atoms, 4×4×4 k-mesh): 61 s on 4 vCPUs (Intel Xeon)."]}}